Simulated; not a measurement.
{"formula": "La2SiO5", "space_group": "P2_1/c", "property": "point defect", "of": {"defect": "N on O's site", "site": ["O", "4e", 0.2916, 0.0725, 0.3674]}, "method": {"name": "HSE06 supercell at one k-point, with the atoms held where r²SCAN left them after a search in PBEsol, and corrected for its size", "program": "VASP 6.6.1, with our DFT code for the band gap and the permittivities, and pydefect 0.10.1 for the correction", "known_error": "Only two deep acceptors' levels were checked, which were 0.06 and 0.13 eV deeper than measured."}, "notes": ["The remaining notes are on the crystal's structure and ground state.", "The gap in r²SCAN is typically 20 to 30% too narrow, by our tests."], "caution": "Some of these results are doubtful; see the notes after them.", "values": {"host_band_gap_eV": 6.24, "stable_charges": null, "transition_levels": [{"charges": "+3/0", "above_valence_band_eV": null, "below_conduction_band_eV": null}, {"charges": "0/-1", "above_valence_band_eV": 1.99, "below_conduction_band_eV": 4.24}]}, "structure": {"cell": {"a": 9.307, "b": 7.591, "c": 7.023, "beta": 108.86}, "sites": [["La", "4e", 0.0106, 0.125, 0.233], ["La", "4e", 0.3895, 0.1566, 0.0947], ["Si", "4e", 0.299, 0.5755, 0.0421], ["O", "4e", 0.112, 0.1269, 0.9531], ["O", "4e", 0.1207, 0.6313, 0.9944], ["O", "4e", 0.2916, 0.0725, 0.3674], ["O", "4e", 0.3656, 0.0372, 0.7515], ["O", "4e", 0.4087, 0.7412, 0.0529]], "relaxed_in": "r²SCAN", "starting_structure": "a calculated one from the Materials Project"}, "ground_state": {"method": "r²SCAN", "program": "our DFT code", "energy_above_hull_meV_per_atom": 0, "magnetic_order": "none"}, "notes_on_the_results": {"notes": ["Charges from +3 to −1 were calculated, in a supercell of 64 atoms whose images lie 9.7 Å apart. There, at one mean-value k-point, away from Γ, VASP relaxed 16 defect structures with PBEsol, and then, with r²SCAN, the best at each charge that the defect held. A relaxation stops, often at its first step in the second functional, once it is predicted to gain under 4 meV more in the first or 8 meV in the second, and that gain is counted. One that runs out of steps may have up to 50 meV left. The size correction (after Kumagai and Oba) uses a static permittivity of 13.3 to 15.9 by axis. Of three sites it is on the one that is lowest at a charge of −1, by 0.29 and 0.53 eV in PBEsol. Its other charges were started only there, and on another site its levels may differ. Of the five sites that O has, only three were calculated.", "VASP then ran HSE06 on five of the defect's structures and on the perfect cell, with the atoms held. Those are the states that were stable in r²SCAN or might become so, and the hybrid hasn't tested any other charge. The valence-band top is the perfect cell's highest level, moved by r²SCAN's step from its k-point to the true top, and the gap of 6.2 eV is HSE06's by our DFT code.", "The study in r²SCAN has these doubts. The closed shell at a charge of +1 came out unstable beside a stable open one, from whose structure it wasn't started. So a lower form or spin of it may have been missed, and its energy and levels aren't settled. The hybrid ran only on its structures, so a level beside a charge of +1 isn't settled here either.", "As the Fermi level rises through the gap, the defect's charge seems to go from +3 to 0, then −1. (+3/0) isn't settled, and came out 1.77 eV above the valence-band top and 4.46 eV below the conduction-band bottom. It takes more than one electron at once (negative U), and there the charge +2 lies 0.25 eV higher and +1 lies 0.06 eV higher. (0/−1) lies 1.99 eV above the valence-band top and 4.24 eV below the conduction-band bottom.", "Counting from the valence-band top, the study from r²SCAN's energies, in the same gap, has (+3/0) at 1.62 eV; (0/−1) at 2.04 eV. Not all of that study's levels are settled.", "At a charge of −1, it has 1 Si at 1.69 Å and 3 La at 2.38 to 2.46 Å, where O had 1 Si at 1.65 Å and 3 La at 2.46 to 2.58 Å. At a charge of 0, with one unpaired electron and 72% of the atoms' spin on one N, it has 1 Si at 1.72 Å and 2 La at 2.45 to 2.58 Å, where O had 1 Si at 1.65 Å and 2 La at 2.46 to 2.51 Å. At a charge of +3, it has 2 O at 1.43 to 1.50 Å, where O had 1 Si at 1.65 Å and 2 La at 2.46 to 2.51 Å, and lies 0.7 Å off the site, and 2 O atoms have moved 0.9 to 1.2 Å towards the defect's site.", "At a charge of +2, HSE06 leaves a force of 1.1 eV/Å, net of any in the perfect cell, on an atom of a localised state that misses being stable by 0.25 eV, so that state might gain up to some tenths of an eV by relaxing.", "Much of the conduction-band bottom lies on La, whose 4f levels r²SCAN misplaces, so the defect's levels are less sure than usual.", "No charge more positive than +3 was calculated, though it may reach one, so a level may be missing. Only the nearest neighbours are listed, so longer bonds may be left out.", "HSE06 often makes so wide a gap too narrow, by a few tenths of an eV or, in the widest, by over 2 eV, so levels may lie further from one edge or both than is given, and one just inside the true gap may be missed.", "The remaining notes are on the crystal's structure and ground state.", "Learned potentials relaxed some other structures of this formula and put them higher, and DFT didn't calculate them, so one may still be lower."]}, "run_times": {"this_property": ["Our DFT code, r²SCAN single point (32 atoms, 24 k-points): 11 s on 4 vCPUs (AMD EPYC).", "Our DFT code, HSE06 single point with band energies (32 atoms, 12 k-points, bands at 4 k-points): 3.3 min on 16 vCPUs (AMD EPYC).", "Our DFT code, r²SCAN single point with band energies (32 atoms, 54 k-points, bands at 4 k-points): 13 s on 16 vCPUs (Intel Xeon).", "Our DFT code, r²SCAN DFPT Γ-point phonons, permittivity and Born charges with their ground state (32 atoms, 24 k-points, further k-points of its own for the field's response): 65 s on 16 vCPUs (AMD EPYC).", "pydefect, finite-size charge corrections, 21 runs: 2 to 4 s each on 4 vCPUs, summing to 47 s.", "Its runs, timed or not, include those on the perfect crystal, and the semilocal search for the defect's structures."]}}